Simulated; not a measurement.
{"material": "WP₂ on c-BN(110)", "family": "contacts to nitride semiconductors", "design": {"semiconductor": "c-BN", "face": "(110)", "contact": "WP2"}, "name": "WP₂ on c-BN(110)", "semiconductor": "c-BN", "semiconductor_face": "(110)", "contact": "WP2", "contact_structure": "relaxed from COD 1537273", "contact_space_group": "Cmc2_1", "spin": "none, so any magnetic order is left out", "terminating_element": null, "segregated_element": null, "method": "Periodic cells of alternating semiconductor and contact, each with two interfaces and its own orientation of the contact, which takes the strain. The learned potential PET-MAD chose each cell's endings and arrangement. Our DFT code then relaxed all but the semiconductor's middle in r²SCAN (PAW, 480 eV). A barrier joins r²SCAN's Fermi level to the bulk's HSE06 band edges through the electrostatic potential in that middle, with spin–orbit coupling in the valence edge. It and the interface energy are means of the cell's two interfaces. The interface energy is against the bulk semiconductor and the strained contact, whose strain energy is the learned potential's, at the chemical potentials given, which are in the middle of any range that is left free, and against the pure element for any added atoms. That with no reservoir has each cell at the potentials that favour it least, of those that the two crystals allow. A relaxation has settled once its forces are under 0.12 eV/Å and the next step promises under 0.03 eV, or once they are under 0.35 eV/Å and two steps have gained under 0.03 eV.", "check_against_measurements": {"summary": "This method failed its comparison with measurements on such contacts. Against published electron barriers of 13 contacts on GaN and AlN, it was 1.16 eV off (root mean square), though studies of n-type and p-type layers differ by more than that among themselves. Within one study, the difference between two contacts was 1.00 eV off, which is worse than the 0.42 eV of predicting none. AlGaN₂, BN, most compounds and interface energies are unchecked. That comparison came before the search was made to favour stoichiometric faces, and a rerun of most of its cases was still worse than predicting none. The calculated gaps of GaN and AlN are 3.15 and 5.61 eV, against a measured 3.43 (Liu et al., MRS Proceedings) and 6.02 (Physical Review B 82, 075208, 2010). So these values are this method's, and aren't known to be a real contact's.", "properties": {}}, "notes": ["every interface is clean and at 0 K; the search lets the outer 3 to 4 Å of each crystal mix, which for a reactive metal can take up most or all of the contact, as that may be only 11 Å thick", "the search is short and can miss the lowest arrangement, and the barriers have no image lowering or band bending", "the k-mesh is shifted to leave out the zone's centre, so states at a band's very edge aren't sampled; a negative barrier means that the Fermi level lies in the band, and its size is rough", "VASP supplied the band edges' small steps from the k-mesh to the true extrema, and the spin–orbit shift", "in choosing the cells, any more or less N than a stoichiometric face has was priced at whichever end of the semiconductor's range of chemical potentials favours it least"], "electron_barrier_eV": 3.16, "hole_barrier_eV": 2.62, "hse06_band_gap_eV": 5.78, "interface_energy_J_per_m2": 4.16, "interface_energy_with_no_reservoir_J_per_m2": 4.37, "values_are": "means over the cells", "cells_without_a_result": 0, "barrier_standard_error_eV": 0.19, "barrier_standard_error_is": "from the 0.27 eV by which such a contact's cells usually scatter", "chemical_potentials_against_the_elements_eV": {"B": -1.32, "N": -1.32, "W": -0.61, "P": -0.3}, "cells": [{"contact_face": "(021)", "contact_strains_percent": [1.9, -5.0], "area_angstrom2": 46.2, "formula": "B80N80P28W12", "electron_barrier_eV": 3.06, "hole_barrier_eV": 2.72, "interface_energy_J_per_m2": 4.15, "rough_electron_barriers_at_the_semiconductors_upper_and_lower_faces_from_the_field_in_its_middle_eV": [3.15, 2.98], "k_mesh": [4, 4, 1], "largest_force_eV_per_angstrom": 0.324, "relaxation_settled": true, "thickest_mixed_layer_angstrom": 0.0, "contact_atoms": 40, "contact_atoms_over_3.6_angstrom_from_the_semiconductors": 31, "structure_from_the_learned_potential": {"lattice_angstrom": [[-5.11, 3.613, 0.0], [-2.555, -7.227, 0.0], [0.787, -0.531, 35.228]], "species": ["P", "P", "W", "W", "W", "W", "P", "P", "P", "P", "P", "P", "N", "N", "B", "B", "N", "N", "B", "N", "B", "B", "N", "B", "N", "N", "B", "B", "B", "N", "B", "N", "N", "N", "B", "B", "B", "N", "N", "N", "B", "B", "B", "N", "B", "N", "N", "B", "B", "N", "B", "N", "N", "B", "N", "B", "N", "N", "B", "B", "N", "B", "N", "N", "N", "N", "N", "B", "B", "B", "B", "B", "N", "N", "N", "N", "N", "B", "B", "B", "B", "B", "N", "N", "N", "N", "N", "B", "B", "B", "B", "B", "N", "N", "N", "N", "N", "B", "B", "B", "B", "B", "N", "N", "N", "N", "N", "B", "B", "B", "B", "B", "N", "N", "N", "N", "N", "B", "B", "B", "B", "B", "N", "N", "N", "B", "B", "B", "B", "N", "N", "B", "N", "N", "N", "N", "B", "N", "B", "B", "B", "B", "B", "B", "B", "B", "B", "N", "N", "N", "N", "N", "N", "N", "N", "B", "N", "N", "B", "B", "B", "B", "B", "B", "B", "B", "B", "N", "N", "N", "N", "N", "P", "P", "P", "P", "P", "P", "W", "W", "W", "W", "P", "P", "P", "P", "P", "P", "P", "P", "W", "W", "W", "W", "P", "P", "P", "P", "P", "P"], "cartesian_positions_angstrom": [[-2.528, -2.822, -13.86], [-5.105, -1.03, -13.763], [-4.842, -3.48, -13.499], [-2.313, -5.319, -13.432], [-1.297, -0.762, -13.066], [-3.916, 1.024, -12.887], [-6.826, -3.815, -12.089], [-4.223, -5.838, -11.896], [-3.01, -0.743, -11.46], [-2.25, -4.007, -11.382], [-5.831, 1.097, -11.371], [-4.005, -2.706, -11.301], [-2.517, -4.644, -9.664], [-2.585, -0.97, -9.648], [-3.905, -5.374, -9.572], [-1.174, -1.755, -9.582], [-5.135, -0.987, -9.496], [-5.118, -4.548, -9.503], [-3.907, -1.844, -9.488], [-5.077, 2.72, -9.461], [-3.83, 2.028, -9.298], [-6.353, -1.688, -9.28], [-3.842, -6.35, -8.364], [-2.564, -0.005, -8.356], [-3.841, 0.864, -8.336], [-1.28, -2.737, -8.325], [-5.119, -0.018, -8.296], [-2.548, -3.598, -8.289], [-2.563, -7.226, -8.28], [-3.829, -2.765, -8.278], [-5.1, -3.644, -8.269], [-6.385, -2.742, -8.267], [-2.552, -0.914, -7.062], [-2.551, -4.539, -7.05], [-3.838, -5.439, -7.025], [-1.276, -1.814, -7.02], [-3.823, -1.813, -7.0], [-5.113, 2.7, -6.996], [-5.109, -4.541, -7.0], [-5.106, -0.919, -7.002], [-3.836, 1.799, -6.977], [-6.378, -1.811, -6.967], [-2.547, -0.008, -5.754], [-3.827, -6.331, -5.755], [-2.557, -3.618, -5.747], [-1.284, -2.721, -5.754], [-3.832, 0.885, -5.744], [-2.552, -7.238, -5.725], [-5.109, -3.626, -5.727], [-3.833, -2.718, -5.743], [-5.112, -0.009, -5.734], [-6.384, -2.715, -5.731], [-2.555, -0.907, -4.476], [-3.826, -5.419, -4.463], [-2.553, -4.512, -4.477], [-1.277, -1.809, -4.468], [-5.11, 2.705, -4.46], [-5.106, -4.522, -4.462], [-3.83, 1.804, -4.461], [-3.834, -1.805, -4.463], [-5.115, -0.904, -4.464], [-6.39, -1.806, -4.454], [-3.832, -2.71, -3.194], [-3.832, 0.903, -3.194], [-1.278, -2.71, -3.194], [-3.832, -6.323, -3.194], [-6.387, -2.71, -3.194], [-2.555, 0.0, -3.194], [-5.11, -3.613, -3.194], [0.0, 0.0, -3.194], [-2.555, -3.613, -3.194], [-5.11, 0.0, -3.194], [-2.555, -0.903, -1.916], [-5.11, -4.517, -1.916], [-5.11, 2.71, -1.916], [-2.555, -4.517, -1.916], [-5.11, -0.903, -1.916], [-3.832, -5.42, -1.916], [-3.832, -1.807, -1.916], [-6.387, -1.807, -1.916], [-1.278, -1.807, -1.916], [-3.832, 1.807, -1.916], [-3.832, -6.323, -0.639], [-3.832, -2.71, -0.639], [-6.387, -2.71, -0.639], [-1.278, -2.71, -0.639], [-3.832, 0.903, -0.639], [-2.555, -3.613, -0.639], [-2.555, 0.0, -0.639], [-5.11, 0.0, -0.639], [-2.555, -7.227, -0.639], [-5.11, -3.613, -0.639], [-2.555, -4.517, 0.639], [-2.555, -0.903, 0.639], [-5.11, -0.903, 0.639], [-5.11, 2.71, 0.639], [-5.11, -4.517, 0.639], [-1.278, -1.807, 0.639], [-3.832, -5.42, 0.639], [-3.832, 1.807, 0.639], [-6.387, -1.807, 0.639], [-3.832, -1.807, 0.639], [-1.278, -2.71, 1.916], [-3.832, -6.323, 1.916], [-3.832, 0.903, 1.916], [-6.387, -2.71, 1.916], [-3.832, -2.71, 1.916], [-2.555, -7.227, 1.916], [-2.555, -3.613, 1.916], [-5.11, -3.613, 1.916], [-5.11, 0.0, 1.916], [-2.555, 0.0, 1.916], [-5.11, 2.71, 3.194], [-2.555, -4.517, 3.194], [-5.11, -4.517, 3.194], [-5.11, -0.903, 3.194], [-2.555, -0.903, 3.194], [-6.387, -1.807, 3.194], [-1.278, -1.807, 3.194], [-3.832, -1.807, 3.194], [-3.832, 1.807, 3.194], [-3.832, -5.42, 3.194], [-6.39, -2.707, 4.468], [-1.272, -2.709, 4.468], [-3.837, -2.707, 4.468], [-2.554, -3.606, 4.462], [-2.552, 0.001, 4.464], [-2.552, -7.23, 4.468], [-5.112, -3.611, 4.462], [-3.828, -6.324, 4.466], [-3.829, 0.907, 4.469], [-5.104, 0.0, 4.465], [-2.557, -0.908, 5.747], [-2.554, -4.511, 5.75], [-5.111, -0.903, 5.752], [-5.107, -4.521, 5.744], [-6.387, -1.807, 5.743], [-5.116, 2.702, 5.75], [-1.281, -1.813, 5.743], [-3.826, -5.423, 5.739], [-3.835, -1.808, 5.741], [-3.832, 1.806, 5.743], [-2.554, -0.003, 6.999], [-5.111, 0.004, 7.002], [-2.555, -3.607, 7.004], [-2.554, -7.226, 6.998], [-5.106, -3.61, 6.995], [-1.278, -2.711, 7.023], [-3.831, 0.899, 7.019], [-6.388, -2.713, 7.022], [-3.832, -2.706, 7.023], [-3.834, -6.327, 7.019], [-2.555, -0.931, 8.332], [-5.109, -0.926, 8.332], [-5.108, 2.684, 8.326], [-1.276, -1.805, 8.339], [-2.553, -4.543, 8.334], [-5.11, -4.54, 8.327], [-3.83, 1.806, 8.339], [-3.833, -1.805, 8.346], [-6.384, -1.806, 8.342], [-3.833, -5.42, 8.34], [-5.109, 0.187, 9.348], [-2.56, 0.183, 9.344], [-5.107, -3.43, 9.349], [-2.556, -7.05, 9.351], [-2.554, -3.432, 9.357], [-1.276, -2.766, 9.567], [-3.831, -2.771, 9.572], [-3.833, 0.848, 9.574], [-6.388, -2.778, 9.572], [-1.28, 0.835, 9.572], [-2.342, -4.514, 12.284], [-2.456, 1.552, 12.762], [-3.58, -0.325, 12.769], [-5.331, 2.788, 13.085], [-3.329, -3.24, 13.772], [-5.952, -1.401, 13.776], [-5.696, -3.894, 14.252], [-3.137, -5.8, 14.314], [-4.786, 0.727, 14.706], [-2.201, -1.142, 14.747], [-2.617, 1.233, 15.548], [-5.134, 3.02, 15.609], [-4.108, -1.122, 16.288], [-1.56, -2.955, 16.259], [-5.175, -2.964, 16.543], [-2.626, -4.798, 16.556], [-2.558, 1.247, 17.69], [-5.112, 3.03, 17.76], [-4.853, 0.564, 17.969], [-2.309, -1.227, 17.98], [-3.97, -3.927, 18.464], [-6.526, -2.143, 18.496], [-4.333, -1.542, 19.282], [-1.774, -3.362, 19.22], [-5.832, -3.951, 20.081], [-3.298, -5.718, 20.121], [-4.315, 1.397, 20.28], [-1.825, -0.338, 20.3]]}, "structure_relaxed_in_r2scan": {"lattice_angstrom": [[-5.11, 3.613, 0.0], [-2.555, -7.227, 0.0], [0.811, -0.606, 35.191]], "species": ["P", "P", "W", "W", "W", "W", "P", "P", "P", "P", "P", "P", "N", "N", "B", "B", "N", "N", "B", "N", "B", "B", "N", "B", "N", "N", "B", "B", "B", "N", "B", "N", "N", "N", "B", "B", "B", "N", "N", "N", "B", "B", "B", "N", "B", "N", "N", "B", "B", "N", "B", "N", "N", "B", "N", "B", "N", "N", "B", "B", "N", "B", "N", "N", "N", "N", "N", "B", "B", "B", "B", "B", "N", "N", "N", "N", "N", "B", "B", "B", "B", "B", "N", "N", "N", "N", "N", "B", "B", "B", "B", "B", "N", "N", "N", "N", "N", "B", "B", "B", "B", "B", "N", "N", "N", "N", "N", "B", "B", "B", "B", "B", "N", "N", "N", "N", "N", "B", "B", "B", "B", "B", "N", "N", "N", "B", "B", "B", "B", "N", "N", "B", "N", "N", "N", "N", "B", "N", "B", "B", "B", "B", "B", "B", "B", "B", "B", "N", "N", "N", "N", "N", "N", "N", "N", "B", "N", "N", "B", "B", "B", "B", "B", "B", "B", "B", "B", "N", "N", "N", "N", "N", "P", "P", "P", "P", "P", "P", "W", "W", "W", "W", "P", "P", "P", "P", "P", "P", "P", "P", "W", "W", "W", "W", "P", "P", "P", "P", "P", "P"], "cartesian_positions_angstrom": [[-2.496, -2.741, -13.856], [-5.113, -0.923, -13.76], [-4.839, -3.353, -13.511], [-2.336, -5.251, -13.405], [-1.278, -0.687, -13.062], [-3.886, 1.095, -12.838], [-6.765, -3.678, -11.998], [-4.195, -5.862, -11.779], [-2.955, -0.653, -11.432], [-2.277, -3.966, -11.377], [-5.831, 1.139, -11.392], [-3.973, -2.617, -11.319], [-2.515, -4.597, -9.66], [-2.581, -0.952, -9.642], [-3.909, -5.366, -9.639], [-1.17, -1.729, -9.58], [-5.143, -0.98, -9.5], [-5.123, -4.525, -9.505], [-3.907, -1.831, -9.506], [-5.086, 2.728, -9.451], [-3.833, 2.04, -9.352], [-6.358, -1.692, -9.317], [-3.844, -6.321, -8.354], [-2.566, 0.019, -8.371], [-3.837, 0.897, -8.342], [-1.282, -2.717, -8.326], [-5.115, 0.009, -8.328], [-2.544, -3.584, -8.31], [-2.572, -7.205, -8.301], [-3.824, -2.743, -8.29], [-5.106, -3.623, -8.295], [-6.396, -2.716, -8.269], [-2.554, -0.904, -7.061], [-2.551, -4.516, -7.048], [-3.843, -5.414, -7.042], [-1.274, -1.8, -7.033], [-3.828, -1.807, -7.021], [-5.114, 2.716, -6.996], [-5.116, -4.518, -7.0], [-5.106, -0.901, -7.01], [-3.839, 1.814, -6.999], [-6.381, -1.798, -6.987], [-2.552, 0.002, -5.77], [-3.832, -6.325, -5.762], [-2.554, -3.609, -5.755], [-1.276, -2.712, -5.752], [-3.834, 0.899, -5.746], [-2.557, -7.232, -5.736], [-5.111, -3.614, -5.74], [-3.831, -2.711, -5.746], [-5.108, -0.003, -5.747], [-6.386, -2.707, -5.735], [-2.552, -0.899, -4.483], [-3.833, -5.42, -4.476], [-2.553, -4.514, -4.477], [-1.28, -1.807, -4.471], [-5.113, 2.708, -4.46], [-5.111, -4.516, -4.469], [-3.834, 1.807, -4.466], [-3.829, -1.805, -4.47], [-5.109, -0.9, -4.468], [-6.386, -1.806, -4.462], [-3.832, -2.71, -3.194], [-3.832, 0.903, -3.194], [-1.278, -2.71, -3.194], [-3.832, -6.323, -3.194], [-6.387, -2.71, -3.194], [-2.555, 0.0, -3.194], [-5.11, -3.613, -3.194], [0.0, 0.0, -3.194], [-2.555, -3.613, -3.194], [-5.11, 0.0, -3.194], [-2.555, -0.903, -1.916], [-5.11, -4.517, -1.916], [-5.11, 2.71, -1.916], [-2.555, -4.517, -1.916], [-5.11, -0.903, -1.916], [-3.832, -5.42, -1.916], [-3.832, -1.807, -1.916], [-6.387, -1.807, -1.916], [-1.278, -1.807, -1.916], [-3.832, 1.807, -1.916], [-3.832, -6.323, -0.639], [-3.832, -2.71, -0.639], [-6.387, -2.71, -0.639], [-1.278, -2.71, -0.639], [-3.832, 0.903, -0.639], [-2.555, -3.613, -0.639], [-2.555, 0.0, -0.639], [-5.11, 0.0, -0.639], [-2.555, -7.227, -0.639], [-5.11, -3.613, -0.639], [-2.555, -4.517, 0.639], [-2.555, -0.903, 0.639], [-5.11, -0.903, 0.639], [-5.11, 2.71, 0.639], [-5.11, -4.517, 0.639], [-1.278, -1.807, 0.639], [-3.832, -5.42, 0.639], [-3.832, 1.807, 0.639], [-6.387, -1.807, 0.639], [-3.832, -1.807, 0.639], [-1.278, -2.71, 1.916], [-3.832, -6.323, 1.916], [-3.832, 0.903, 1.916], [-6.387, -2.71, 1.916], [-3.832, -2.71, 1.916], [-2.555, -7.227, 1.916], [-2.555, -3.613, 1.916], [-5.11, -3.613, 1.916], [-5.11, 0.0, 1.916], [-2.555, 0.0, 1.916], [-5.11, 2.71, 3.194], [-2.555, -4.517, 3.194], [-5.11, -4.517, 3.194], [-5.11, -0.903, 3.194], [-2.555, -0.903, 3.194], [-6.387, -1.807, 3.194], [-1.278, -1.807, 3.194], [-3.832, -1.807, 3.194], [-3.832, 1.807, 3.194], [-3.832, -5.42, 3.194], [-6.388, -2.707, 4.47], [-1.277, -2.709, 4.47], [-3.834, -2.707, 4.47], [-2.556, -3.612, 4.471], [-2.554, -0.001, 4.471], [-2.554, -7.226, 4.47], [-5.111, -3.612, 4.47], [-3.832, -6.323, 4.468], [-3.831, 0.904, 4.467], [-5.109, 0.001, 4.471], [-2.552, -0.903, 5.751], [-2.555, -4.518, 5.75], [-5.109, -0.903, 5.751], [-5.108, -4.518, 5.747], [-6.386, -1.808, 5.755], [-5.109, 2.708, 5.748], [-1.277, -1.809, 5.753], [-3.831, -5.424, 5.754], [-3.831, -1.807, 5.754], [-3.831, 1.804, 5.75], [-2.558, 0.003, 7.015], [-5.11, 0.004, 7.014], [-2.551, -3.61, 7.016], [-2.555, -7.22, 7.011], [-5.105, -3.607, 7.011], [-1.275, -2.706, 7.025], [-3.833, 0.906, 7.02], [-6.385, -2.709, 7.025], [-3.827, -2.707, 7.024], [-3.836, -6.324, 7.026], [-2.554, -0.924, 8.334], [-5.103, -0.922, 8.338], [-5.108, 2.696, 8.329], [-1.274, -1.795, 8.359], [-2.552, -4.534, 8.341], [-5.106, -4.53, 8.333], [-3.829, 1.822, 8.351], [-3.828, -1.803, 8.364], [-6.384, -1.797, 8.362], [-3.832, -5.409, 8.358], [-5.107, 0.188, 9.364], [-2.558, 0.181, 9.357], [-5.108, -3.433, 9.371], [-2.554, -7.047, 9.366], [-2.551, -3.441, 9.395], [-1.271, -2.759, 9.572], [-3.833, -2.768, 9.578], [-3.83, 0.858, 9.564], [-6.386, -2.768, 9.578], [-1.281, 0.843, 9.57], [-2.352, -4.46, 12.258], [-2.374, 1.707, 12.647], [-3.487, -0.204, 12.737], [-5.35, 2.781, 13.028], [-3.311, -3.212, 13.786], [-5.968, -1.364, 13.776], [-5.676, -3.836, 14.186], [-3.132, -5.761, 14.292], [-4.789, 0.757, 14.645], [-2.195, -1.091, 14.729], [-2.614, 1.245, 15.521], [-5.107, 3.04, 15.564], [-4.108, -1.08, 16.289], [-1.545, -2.916, 16.248], [-5.139, -2.947, 16.495], [-2.6, -4.761, 16.514], [-2.538, 1.252, 17.668], [-5.1, 3.041, 17.716], [-4.838, 0.564, 17.966], [-2.31, -1.235, 17.98], [-3.977, -3.926, 18.439], [-6.533, -2.147, 18.473], [-4.346, -1.56, 19.262], [-1.764, -3.374, 19.201], [-5.82, -3.918, 20.083], [-3.297, -5.701, 20.133], [-4.219, 1.405, 20.26], [-1.773, -0.357, 20.283]]}}, {"contact_face": "(021)", "contact_strains_percent": [1.9, -5.0], "area_angstrom2": 46.2, "formula": "B75N75P28W12", "electron_barrier_eV": 3.27, "hole_barrier_eV": 2.52, "interface_energy_J_per_m2": 4.16, "rough_electron_barriers_at_the_semiconductors_upper_and_lower_faces_from_the_field_in_its_middle_eV": [3.12, 3.41], "k_mesh": [4, 4, 1], "largest_force_eV_per_angstrom": 0.166, "relaxation_settled": true, "thickest_mixed_layer_angstrom": 0.0, "contact_atoms": 40, "contact_atoms_over_3.6_angstrom_from_the_semiconductors": 28, "structure_from_the_learned_potential": {"lattice_angstrom": [[-5.11, 3.613, 0.0], [-2.555, -7.227, 0.0], [-0.004, -0.505, 32.931]], "species": ["P", "P", "W", "W", "W", "W", "P", "P", "P", "P", "P", "P", "N", "B", "B", "N", "N", "B", "N", "N", "B", "B", "N", "N", "B", "B", "B", "N", "N", "B", "B", "N", "N", "B", "B", "B", "B", "N", "N", "N", "B", "N", "B", "B", "N", "N", "B", "B", "B", "N", "N", "N", "N", "N", "N", "N", "N", "B", "B", "B", "B", "B", "N", "N", "N", "N", "N", "B", "B", "B", "B", "B", "N", "N", "N", "N", "N", "B", "B", "B", "B", "B", "N", "N", "N", "N", "N", "B", "B", "B", "B", "B", "N", "N", "N", "N", "N", "B", "B", "B", "B", "B", "N", "N", "N", "N", "N", "B", "B", "B", "B", "B", "N", "N", "N", "N", "B", "B", "B", "N", "B", "B", "N", "N", "N", "B", "N", "B", "B", "B", "N", "B", "B", "B", "B", "N", "N", "N", "N", "B", "B", "N", "N", "B", "N", "B", "N", "B", "B", "B", "N", "N", "B", "B", "B", "N", "N", "N", "N", "B", "B", "N", "P", "P", "P", "P", "P", "P", "W", "W", "W", "W", "P", "P", "P", "P", "P", "P", "P", "P", "W", "W", "W", "W", "P", "P", "P", "P", "P", "P"], "cartesian_positions_angstrom": [[-4.542, 1.741, -12.682], [-2.046, -0.015, -12.603], [-4.795, -4.779, -12.382], [-7.379, -2.969, -12.368], [-5.764, -0.283, -11.965], [-3.132, -2.1, -11.856], [-5.354, -2.722, -11.063], [-2.77, -4.489, -10.906], [-1.245, -2.245, -10.261], [-5.052, 3.094, -10.149], [-4.518, -1.049, -10.047], [-5.532, -4.709, -9.933], [-1.271, -2.846, -8.476], [-2.57, -7.052, -8.305], [-5.01, -0.027, -8.287], [-3.798, 0.88, -8.262], [-3.85, -2.793, -8.266], [-5.159, -3.552, -8.228], [-3.865, -6.303, -8.237], [-6.39, -2.705, -8.209], [-2.607, -3.518, -8.164], [-2.527, 0.218, -8.034], [-2.54, -0.947, -7.075], [-5.121, 2.692, -7.07], [-1.253, -1.787, -7.046], [-3.836, -1.843, -7.048], [-6.381, -1.814, -7.041], [-2.555, -4.524, -7.046], [-5.092, -0.924, -7.041], [-3.842, 1.823, -7.016], [-3.853, -5.407, -7.018], [-5.127, -4.527, -6.994], [-1.27, -2.715, -5.786], [-2.556, -7.226, -5.744], [-5.101, -0.016, -5.749], [-2.556, -3.608, -5.737], [-5.122, -3.613, -5.729], [-3.838, 0.896, -5.735], [-3.833, -2.711, -5.74], [-3.833, -6.322, -5.72], [-2.552, 0.009, -5.708], [-6.396, -2.706, -5.731], [-1.271, -1.808, -4.474], [-6.391, -1.814, -4.469], [-5.112, 2.702, -4.476], [-2.553, -0.914, -4.474], [-3.834, -1.812, -4.469], [-3.832, 1.807, -4.462], [-3.833, -5.417, -4.457], [-2.554, -4.517, -4.474], [-5.113, -0.912, -4.472], [-5.112, -4.52, -4.46], [-3.832, -2.71, -3.194], [-3.832, 0.903, -3.194], [-1.278, -2.71, -3.194], [-3.832, -6.323, -3.194], [-6.387, -2.71, -3.194], [-2.555, 0.0, -3.194], [-5.11, -3.613, -3.194], [0.0, 0.0, -3.194], [-2.555, -3.613, -3.194], [-5.11, 0.0, -3.194], [-2.555, -0.903, -1.916], [-5.11, -4.517, -1.916], [-5.11, 2.71, -1.916], [-2.555, -4.517, -1.916], [-5.11, -0.903, -1.916], [-3.832, -5.42, -1.916], [-3.832, -1.807, -1.916], [-6.387, -1.807, -1.916], [-1.278, -1.807, -1.916], [-3.832, 1.807, -1.916], [-3.832, -6.323, -0.639], [-3.832, -2.71, -0.639], [-6.387, -2.71, -0.639], [-1.278, -2.71, -0.639], [-3.832, 0.903, -0.639], [-2.555, -3.613, -0.639], [-2.555, 0.0, -0.639], [-5.11, 0.0, -0.639], [-2.555, -7.227, -0.639], [-5.11, -3.613, -0.639], [-2.555, -4.517, 0.639], [-2.555, -0.903, 0.639], [-5.11, -0.903, 0.639], [-5.11, 2.71, 0.639], [-5.11, -4.517, 0.639], [-1.278, -1.807, 0.639], [-3.832, -5.42, 0.639], [-3.832, 1.807, 0.639], [-6.387, -1.807, 0.639], [-3.832, -1.807, 0.639], [-1.278, -2.71, 1.916], [-3.832, -6.323, 1.916], [-3.832, 0.903, 1.916], [-6.387, -2.71, 1.916], [-3.832, -2.71, 1.916], [-2.555, -7.227, 1.916], [-2.555, -3.613, 1.916], [-5.11, -3.613, 1.916], [-5.11, 0.0, 1.916], [-2.555, 0.0, 1.916], [-5.11, 2.71, 3.194], [-2.555, -4.517, 3.194], [-5.11, -4.517, 3.194], [-5.11, -0.903, 3.194], [-2.555, -0.903, 3.194], [-6.387, -1.807, 3.194], [-1.278, -1.807, 3.194], [-3.832, -1.807, 3.194], [-3.832, 1.807, 3.194], [-3.832, -5.42, 3.194], [-3.835, -6.326, 4.464], [-3.836, 0.903, 4.466], [-3.833, -2.709, 4.47], [-1.278, -2.71, 4.466], [-2.559, 0.002, 4.46], [-2.553, -7.223, 4.464], [-2.554, -3.608, 4.46], [-6.388, -2.706, 4.479], [-5.11, -3.61, 4.469], [-5.111, 0.001, 4.471], [-2.562, -0.905, 5.736], [-2.559, -4.514, 5.745], [-5.117, -4.521, 5.745], [-3.837, 1.799, 5.739], [-5.111, 2.708, 5.742], [-3.835, -5.42, 5.73], [-1.282, -1.806, 5.732], [-3.835, -1.813, 5.747], [-5.112, -0.911, 5.757], [-6.388, -1.801, 5.751], [-2.555, -3.605, 6.988], [-2.566, -0.002, 6.989], [-2.554, -7.22, 6.984], [-1.282, -2.707, 7.006], [-3.835, -6.323, 7.006], [-3.843, 0.894, 7.01], [-3.838, -2.719, 7.022], [-5.108, -3.62, 7.013], [-5.119, -0.007, 7.03], [-6.386, -2.71, 7.051], [-2.577, -0.924, 8.3], [-3.831, -5.427, 8.294], [-5.106, -4.545, 8.296], [-1.294, -1.801, 8.296], [-5.104, 2.678, 8.302], [-6.37, -1.79, 8.323], [-3.819, 1.784, 8.314], [-3.857, -1.81, 8.334], [-2.542, -4.549, 8.342], [-5.121, -0.931, 8.362], [-2.599, -7.098, 9.32], [-2.554, -3.392, 9.324], [-2.575, 0.148, 9.367], [-1.298, -2.706, 9.501], [-1.278, 0.815, 9.515], [-3.808, 0.891, 9.528], [-3.831, -2.764, 9.55], [-5.037, -3.651, 9.551], [-5.103, 0.148, 9.625], [-6.416, -2.829, 9.68], [-4.713, -4.694, 11.31], [-6.542, -2.132, 11.381], [-5.335, -0.409, 11.561], [-2.265, -1.414, 11.618], [-0.484, -0.664, 12.715], [-2.946, 1.201, 12.817], [-3.19, -5.456, 13.064], [-5.827, -3.618, 13.131], [-1.467, -2.796, 13.482], [-4.006, -0.916, 13.522], [-3.684, -3.298, 14.256], [-6.245, -1.503, 14.351], [-2.174, -0.969, 15.159], [-4.749, 0.826, 15.122], [-3.667, -6.349, 15.385], [-6.261, -4.544, 15.399], [-3.741, -3.337, 16.449], [-6.29, -1.518, 16.515], [-1.446, -2.661, 16.813], [-3.987, -0.868, 16.822], [-4.886, -5.395, 17.288], [-7.446, -3.57, 17.327], [-1.974, -0.528, 18.14], [-4.519, 1.265, 18.091], [-3.009, -5.368, 18.904], [-5.558, -3.6, 18.906], [-1.977, -3.53, 19.075], [-4.483, -1.77, 19.108]]}, "structure_relaxed_in_r2scan": {"lattice_angstrom": [[-5.11, 3.613, 0.0], [-2.555, -7.227, 0.0], [0.016, -0.38, 32.944]], "species": ["P", "P", "W", "W", "W", "W", "P", "P", "P", "P", "P", "P", "N", "B", "B", "N", "N", "B", "N", "N", "B", "B", "N", "N", "B", "B", "B", "N", "N", "B", "B", "N", "N", "B", "B", "B", "B", "N", "N", "N", "B", "N", "B", "B", "N", "N", "B", "B", "B", "N", "N", "N", "N", "N", "N", "N", "N", "B", "B", "B", "B", "B", "N", "N", "N", "N", "N", "B", "B", "B", "B", "B", "N", "N", "N", "N", "N", "B", "B", "B", "B", "B", "N", "N", "N", "N", "N", "B", "B", "B", "B", "B", "N", "N", "N", "N", "N", "B", "B", "B", "B", "B", "N", "N", "N", "N", "N", "B", "B", "B", "B", "B", "N", "N", "N", "N", "B", "B", "B", "N", "B", "B", "N", "N", "N", "B", "N", "B", "B", "B", "N", "B", "B", "B", "B", "N", "N", "N", "N", "B", "B", "N", "N", "B", "N", "B", "N", "B", "B", "B", "N", "N", "B", "B", "B", "N", "N", "N", "N", "B", "B", "N", "P", "P", "P", "P", "P", "P", "W", "W", "W", "W", "P", "P", "P", "P", "P", "P", "P", "P", "W", "W", "W", "W", "P", "P", "P", "P", "P", "P"], "cartesian_positions_angstrom": [[-4.574, 1.69, -12.714], [-2.043, -0.084, -12.612], [-4.812, -4.84, -12.386], [-7.371, -3.033, -12.366], [-5.763, -0.359, -11.942], [-3.132, -2.155, -11.861], [-5.35, -2.797, -11.083], [-2.792, -4.518, -10.904], [-1.236, -2.265, -10.263], [-5.026, 3.053, -10.136], [-4.534, -1.121, -10.02], [-5.493, -4.769, -9.902], [-1.271, -2.87, -8.52], [-2.566, -7.059, -8.3], [-5.005, -0.031, -8.298], [-3.797, 0.88, -8.262], [-3.844, -2.78, -8.262], [-5.159, -3.554, -8.233], [-3.866, -6.314, -8.236], [-6.389, -2.697, -8.228], [-2.609, -3.527, -8.177], [-2.527, 0.212, -8.043], [-2.538, -0.94, -7.073], [-5.118, 2.696, -7.061], [-1.253, -1.772, -7.038], [-3.837, -1.833, -7.055], [-6.385, -1.809, -7.056], [-2.556, -4.512, -7.037], [-5.094, -0.911, -7.038], [-3.841, 1.824, -7.028], [-3.854, -5.394, -7.033], [-5.132, -4.517, -6.993], [-1.271, -2.714, -5.782], [-2.558, -7.217, -5.752], [-5.097, -0.006, -5.759], [-2.56, -3.605, -5.741], [-5.12, -3.608, -5.735], [-3.832, 0.902, -5.733], [-3.832, -2.707, -5.737], [-3.836, -6.318, -5.726], [-2.552, 0.015, -5.718], [-6.392, -2.705, -5.728], [-1.274, -1.803, -4.477], [-6.39, -1.808, -4.471], [-5.113, 2.706, -4.475], [-2.554, -0.907, -4.475], [-3.838, -1.809, -4.472], [-3.832, 1.81, -4.465], [-3.829, -5.417, -4.464], [-2.553, -4.511, -4.47], [-5.112, -0.901, -4.474], [-5.108, -4.518, -4.46], [-3.832, -2.71, -3.194], [-3.832, 0.903, -3.194], [-1.278, -2.71, -3.194], [-3.832, -6.323, -3.194], [-6.387, -2.71, -3.194], [-2.555, 0.0, -3.194], [-5.11, -3.613, -3.194], [0.0, 0.0, -3.194], [-2.555, -3.613, -3.194], [-5.11, 0.0, -3.194], [-2.555, -0.903, -1.916], [-5.11, -4.517, -1.916], [-5.11, 2.71, -1.916], [-2.555, -4.517, -1.916], [-5.11, -0.903, -1.916], [-3.832, -5.42, -1.916], [-3.832, -1.807, -1.916], [-6.387, -1.807, -1.916], [-1.278, -1.807, -1.916], [-3.832, 1.807, -1.916], [-3.832, -6.323, -0.639], [-3.832, -2.71, -0.639], [-6.387, -2.71, -0.639], [-1.278, -2.71, -0.639], [-3.832, 0.903, -0.639], [-2.555, -3.613, -0.639], [-2.555, 0.0, -0.639], [-5.11, 0.0, -0.639], [-2.555, -7.227, -0.639], [-5.11, -3.613, -0.639], [-2.555, -4.517, 0.639], [-2.555, -0.903, 0.639], [-5.11, -0.903, 0.639], [-5.11, 2.71, 0.639], [-5.11, -4.517, 0.639], [-1.278, -1.807, 0.639], [-3.832, -5.42, 0.639], [-3.832, 1.807, 0.639], [-6.387, -1.807, 0.639], [-3.832, -1.807, 0.639], [-1.278, -2.71, 1.916], [-3.832, -6.323, 1.916], [-3.832, 0.903, 1.916], [-6.387, -2.71, 1.916], [-3.832, -2.71, 1.916], [-2.555, -7.227, 1.916], [-2.555, -3.613, 1.916], [-5.11, -3.613, 1.916], [-5.11, 0.0, 1.916], [-2.555, 0.0, 1.916], [-5.11, 2.71, 3.194], [-2.555, -4.517, 3.194], [-5.11, -4.517, 3.194], [-5.11, -0.903, 3.194], [-2.555, -0.903, 3.194], [-6.387, -1.807, 3.194], [-1.278, -1.807, 3.194], [-3.832, -1.807, 3.194], [-3.832, 1.807, 3.194], [-3.832, -5.42, 3.194], [-3.834, -6.321, 4.466], [-3.834, 0.904, 4.468], [-3.833, -2.71, 4.468], [-1.277, -2.711, 4.466], [-2.557, 0.002, 4.465], [-2.558, -7.224, 4.465], [-2.556, -3.611, 4.465], [-6.388, -2.71, 4.477], [-5.11, -3.613, 4.471], [-5.109, -0.0, 4.471], [-2.558, -0.905, 5.739], [-2.556, -4.518, 5.748], [-5.115, -4.519, 5.747], [-3.837, 1.802, 5.746], [-5.111, 2.712, 5.74], [-3.837, -5.421, 5.74], [-1.28, -1.809, 5.74], [-3.836, -1.81, 5.747], [-5.111, -0.906, 5.757], [-6.384, -1.801, 5.754], [-2.559, -3.598, 6.997], [-2.567, 0.002, 7.006], [-2.556, -7.218, 6.996], [-1.282, -2.71, 7.006], [-3.833, -6.322, 7.005], [-3.839, 0.9, 7.013], [-3.838, -2.707, 7.019], [-5.104, -3.614, 7.025], [-5.115, -0.001, 7.042], [-6.386, -2.707, 7.051], [-2.569, -0.91, 8.304], [-3.833, -5.42, 8.311], [-5.105, -4.526, 8.302], [-1.292, -1.794, 8.308], [-5.105, 2.7, 8.301], [-6.377, -1.776, 8.328], [-3.82, 1.797, 8.331], [-3.849, -1.794, 8.348], [-2.545, -4.535, 8.341], [-5.124, -0.92, 8.368], [-2.611, -7.102, 9.348], [-2.547, -3.393, 9.339], [-2.568, 0.134, 9.419], [-1.3, -2.699, 9.508], [-1.276, 0.838, 9.519], [-3.807, 0.898, 9.54], [-3.822, -2.753, 9.551], [-5.03, -3.631, 9.558], [-5.104, 0.166, 9.614], [-6.418, -2.819, 9.693], [-4.718, -4.669, 11.296], [-6.511, -2.12, 11.383], [-5.305, -0.393, 11.558], [-2.312, -1.352, 11.582], [-0.444, -0.609, 12.678], [-2.927, 1.235, 12.812], [-3.169, -5.372, 13.031], [-5.789, -3.583, 13.157], [-1.476, -2.724, 13.462], [-3.991, -0.866, 13.53], [-3.66, -3.281, 14.283], [-6.248, -1.432, 14.337], [-2.159, -0.931, 15.178], [-4.74, 0.86, 15.118], [-3.663, -6.301, 15.37], [-6.264, -4.511, 15.382], [-3.723, -3.286, 16.456], [-6.282, -1.469, 16.497], [-1.426, -2.608, 16.834], [-3.967, -0.81, 16.822], [-4.859, -5.331, 17.294], [-7.419, -3.513, 17.317], [-1.949, -0.459, 18.144], [-4.501, 1.333, 18.089], [-3.008, -5.343, 18.93], [-5.542, -3.541, 18.911], [-2.004, -3.478, 19.095], [-4.47, -1.684, 19.12]]}}], "notes_on_the_results": {"notes": ["the search could add or remove atoms at the chemical potentials given, as if from a reservoir, and the interface energy includes what that gained; had the two crystals been their only source, with pure elements left over, the same cells would give 4.37 J/m², or less if those elements reacted in turn"]}, "run_times": ["structure search with the learned potential PET-MAD, 3 runs (190 to 240 atoms): 873 to 919 s each on 16 vCPUs (Intel Xeon).", "r²SCAN relaxation in our DFT code, 2 runs (190 to 200 atoms): 141 to 200 s each on 16 vCPUs (AMD EPYC, Intel Xeon).", "r²SCAN single point in our DFT code (200 atoms): 764 s on 16 vCPUs (Intel Xeon).", "r²SCAN single point in our DFT code (190 atoms): 104 s on 16 vCPUs (Intel Xeon)."]}